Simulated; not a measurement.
{"subject": "A step of wet etching: the Si–Si bond of Si(SiH₃)(NH₂)(OH)–SiH₃, attacked in water by HO₂⁻, as an oxidant, with 3 further water molecules", "context": "The cluster is a free molecule that stands for one site of silicon with nitrogen, with no lattice to hold it. The etchant is met in the SC-1 clean. Clusters and etchants are crossed systematically, so this needn't be a workable etch, and one step's rate isn't a film's etch rate.", "cluster_smiles": "N[Si:1](O)([SiH3])[SiH3:2]", "etchant_smiles": "[O-:3][OH:4]", "numbered_atoms": "1 is the centre, 2 leaves it, and 3 or an atom like it attacks, and parts from 4. Protons on N, O, S and halogens are free to move, so the names are of the starting forms.", "total_charge": -1, "method": {"search": "A learned potential (OrbMol-v2), with a correction for the solvent that we fitted to DFT, searched at random for the complexes, intermediates and saddles, with protons passing directly or by way of the other molecules. It kept only paths on which the named etchant breaks the named bond, though a water may bind the centre too, and which leave the cluster's other bonds whole. So an attack by another of the molecules, on another bond or on a capping group may be faster. Most of that search ran on a quicker network that we taught to copy the potential, which then refined the lowest. All structures are closed shells, so no path by way of radicals, or of the solid's own electrons and holes, was searched.", "structures_and_vibrations": "B3LYP-D4 in PySCF, in a C-PCM continuum of water with SMD's radii (but at least 2 Å for metals), then converged the lowest candidates, followed each saddle downhill to both its ends by relaxations in short steps, and gave the vibrations, by differences of its forces. Its basis is def2-SVP on H to F, and def2-TZVP on heavier atoms without the main groups' f functions, with diffuse functions on N, chalcogens and halogens. Every structure, vibration and energy here is from DFT or beyond. ", "energies": "Final energies are single points by PySCF, in the def2-TZVPD basis with density fitting, in SMD's continuum of water at 25 °C, with SMD18's radii for Br and I and at least 2 Å for each metal. Elements past Kr have def2's scalar-relativistic core potentials, and there is no other relativity, no spin–orbit coupling and no counterpoise correction. The second continuum is C-PCM, with 1.2 times the van der Waals radii (1.32 Å for H, and at least 2.4 Å for metals) and no surface tensions. The values in a vacuum are on the same structures. There most ions with two or more negative charges don't bind their last electrons, which only the basis holds in. CCSD(T) is a composite estimate of its basis limit in a vacuum, with ωB97M-V's solvation energy added: Hartree–Fock in quadruple zeta, MP2's correlation extrapolated from triple and quadruple zeta (both by PySCF), and Psi4's DLPNO-CCSD(T) less its local MP2 in triple zeta, with its normal cut-offs, but for a tight one on pairs and looser ones on triples. The bases are jun-cc-pV(n+d)Z for H, B to F and Al to Cl, cc-pwCVnZ for the d block, and aug-cc-pwCVnZ less its highest diffuse shell for the heavier p block, with core potentials from Cu on. The d block's outer cores and the heavier p block's d shells are correlated, and other cores are frozen. On 14 small reactions of ours, the local approximation was 0.014 eV (0.6% of their mean size) from canonical CCSD(T) on average, and at most 0.04 eV (3%), and bound every complex a little too weakly.", "charges_and_bond_orders": "Charges, Wiberg's bond orders (both in intrinsic atomic orbitals) and frontier levels are ωB97M-V's in SMD. Atoms are numbered by their lines in that point's own structure, and angles are in degrees.", "free_energies": "A free energy adds to each method's energy the zero-point and thermal terms of a rigid rotor and harmonic oscillator, with Grimme's free-rotor entropy for soft modes, at 1 mol/L. Each state is the lowest arrangement that was found for it, with no symmetry number or entropy of conformers, so values are for one bond. Changes of conformer and of hydrogen bonds, the moves of protons away from an intermediate's centre or within the reactants' and products' complexes, and a metal's uptake of water are all taken to be fast.", "barriers_and_rates": "The barrier is the largest rise in free energy along the path, from the separate reactants, their complex, or any intermediate that is reached before that rise's top. B3LYP-D4, with estimated thermal terms, judges which minima off the path are so reached. But where such a minimum seemed deep enough to raise the barrier, and its way in lay within about 30 kJ/mol of that top, ωB97M-V at 25 °C settles it for all methods. Every method's barrier is along the path that is lowest by ωB97M-V, which needn't be its own lowest. Rates are Eyring's, with no tunnelling or recrossing. The continuum is that of pure water at 25 °C at every temperature, which is a rough stand-in for a hot or concentrated bath, and its own entropy is counted in the energy. Bringing molecules together costs a gas's entropy here, so a barrier from the separate reactants probably grows too fast with temperature, by roughly 15 kJ/mol in 100 K, and these rates give no reliable activation energy."}, "known_errors": "These calculations missed their check against measurements, in every method. On 31 measured rates of molecules in water, ωB97M-V's barriers are 13 kJ/mol (17%) off on average, which is over a hundredfold in rate. It orders 49 of 53 clearly different pairs of molecules' rates rightly, but its differences are about as far off as the measured ones are large. Against 19 etch rates of Si, Ge and their compounds, each taken as one site's barrier, it's 27 kJ/mol (30%) off, and orders only 16 of 21 clear pairs rightly, so it doesn't predict selectivities. Its 22 activation energies are 30 kJ/mol (51%) too low on average. No molecule tested an oxidation, fluoride's attack on Si, or any bond of Si or Ge but Si–O, and nothing tested HfO₂, ZrO₂, a low-k film or any III–V compound but AlN. For Si–Si and Si–H bonds, ωB97M-V's barriers are 4 kJ/mol (5%) off on average against five etch rates of silicon, in baths with no oxidant. In our oxidations by peroxides, ωB97M-V is on average 14 kJ/mol (about 12% of the barrier) above CCSD(T) at 100 highest saddles whose O–O is over 1.7 Å, by up to 49, but on average level with it at 292 shorter ones. So a barrier with a long O–O is probably too high, and its choice between two mechanisms with unlike O–O lengths is unreliable. The products' complex is the lowest oxidised form that was found, which may lie further steps beyond the last saddle. In our own tests, three new searches in place of the one, with an earlier and less thorough way of following them up, moved 102 barriers by 4 kJ/mol (6%) on average, 13 of them by over 10, and by at most 26. Converging and vibrating the structures again in a triple-zeta basis on every atom moved 21 smaller cases' barriers by 1.2 kJ/mol (1.4%) on average, and by at most 4. The forces leave out the grid's response. Adding it, on a finer grid, moved 34 structures' free energies by 0.3 kJ/mol on average (0.4% of a typical barrier), and by at most 3.", "separate_reactants": {"about": "The zero of every level is the cluster alone at 1 mol/L, and the etchant together with its waters at 1 mol/L, each in the continuum. The etchant's waters are arranged as in a further search, for forms with fewer hydrogen bonds, whose softer vibrations lower the free energy. ", "cluster": {"centre": "Si2", "centre's_charge": 0.99, "centre's_neighbours": [{"atoms": "Si2–Si5", "group": "SiH₃, which leaves", "length_ang": 2.347, "bond_order": 0.95, "charge": 0.35}, {"atoms": "Si2–N1", "group": "NH₂", "length_ang": 1.716, "bond_order": 0.89, "charge": -1.03, "hydrogen_bonds_accepted": 0, "angle_from_the_leaving_atom": 108}, {"atoms": "Si2–O3", "group": "OH", "length_ang": 1.679, "bond_order": 0.71, "charge": -0.92, "hydrogen_bonds_accepted": 0, "angle_from_the_leaving_atom": 103}, {"atoms": "Si2–Si4", "group": "SiH₃", "length_ang": 2.353, "bond_order": 0.94, "charge": 0.33, "angle_from_the_leaving_atom": 114}], "highest_filled_eV": -9.282, "lowest_empty_eV": 0.883}, "etchant_with_its_waters": {"molecules": "HO₂⁻ + 3 H₂O", "highest_filled_eV": -8.871, "imaginary_modes_counted_as_real_per_cm": ["54i"]}}, "mechanism": "oxidation in several steps", "lowest_path_found": [{"point": "the reactants' complex", "molecules": "Si₃H₈NO⁻ + H₂O₂ + 3 H₂O", "free_energy_at_25_C_kJ_per_mol": {"ωB97M-V": 9.9, "PBE0-D3(BJ)": 1.9, "r²SCAN-D4": -2.2, "LC-ωPBE-D3(BJ)": 11.8, "CCSD(T)": 8.7, "ωB97M-V in C-PCM": 7.5}, "energy_without_thermal_terms_by_ωB97M-V_kJ_per_mol": -66.5, "centre": "Si2", "centre's_charge": 1.02, "centre's_neighbours": [{"atoms": "Si2–Si5", "group": "SiH₃, which leaves", "length_ang": 2.365, "bond_order": 0.91, "charge": 0.29}, {"atoms": "Si2–N1", "group": "NH₂", "length_ang": 1.773, "bond_order": 0.74, "charge": -0.99, "hydrogen_bonds_accepted": 1, "angle_from_the_leaving_atom": 105}, {"atoms": "Si2–O3", "group": "O", "length_ang": 1.611, "bond_order": 0.92, "charge": -1.02, "hydrogen_bonds_accepted": 3, "angle_from_the_leaving_atom": 113}, {"atoms": "Si2–Si4", "group": "SiH₃", "length_ang": 2.366, "bond_order": 0.9, "charge": 0.28, "angle_from_the_leaving_atom": 108}], "imaginary_modes_counted_as_real_per_cm": ["27i"]}, {"point": "saddle 1", "what": "Between the two ends of its descents, Si2–O6 forms.", "unstable_mode_per_cm": "82i", "that_mode_mostly_changes": ["Si2–O6"], "free_energy_at_25_C_kJ_per_mol": {"ωB97M-V": 34.2, "PBE0-D3(BJ)": 37.6, "r²SCAN-D4": 30.2, "LC-ωPBE-D3(BJ)": 42.6, "CCSD(T)": 39.1, "ωB97M-V in C-PCM": 31.6}, "energy_without_thermal_terms_by_ωB97M-V_kJ_per_mol": -44.1, "centre": "Si2", "centre's_charge": 1.05, "centre's_neighbours": [{"atoms": "Si2–Si5", "group": "SiH₃, which leaves", "length_ang": 2.346, "bond_order": 0.9, "charge": 0.31}, {"atoms": "Si2–N1", "group": "NH₂", "length_ang": 1.75, "bond_order": 0.78, "charge": -0.99, "hydrogen_bonds_accepted": 1, "angle_from_the_leaving_atom": 117}, {"atoms": "Si2–O3", "group": "OH", "length_ang": 1.675, "bond_order": 0.74, "charge": -0.92, "hydrogen_bonds_accepted": 0, "angle_from_the_leaving_atom": 115}, {"atoms": "Si2–Si4", "group": "SiH₃", "length_ang": 2.383, "bond_order": 0.88, "charge": 0.26, "angle_from_the_leaving_atom": 105}, {"atoms": "Si2–O6", "group": "O(O)", "length_ang": 2.338, "bond_order": 0.17, "charge": -0.54, "hydrogen_bonds_accepted": 2, "angle_from_the_leaving_atom": 76}]}, {"point": "intermediate 1", "what": "an adduct", "molecules": "Si₃H₁₀NO₃⁻ + 3 H₂O", "free_energy_at_25_C_kJ_per_mol": {"ωB97M-V": 14.3, "PBE0-D3(BJ)": 19.0, "r²SCAN-D4": 7.8, "LC-ωPBE-D3(BJ)": 25.3, "CCSD(T)": 17.9, "ωB97M-V in C-PCM": 10.6}, "energy_without_thermal_terms_by_ωB97M-V_kJ_per_mol": -71.2, "centre": "Si2", "centre's_charge": 1.06, "centre's_neighbours": [{"atoms": "Si2–Si5", "group": "SiH₃, which leaves", "length_ang": 2.385, "bond_order": 0.87, "charge": 0.28}, {"atoms": "Si2–N1", "group": "NH₂", "length_ang": 1.769, "bond_order": 0.75, "charge": -0.97, "hydrogen_bonds_accepted": 1, "angle_from_the_leaving_atom": 123}, {"atoms": "Si2–O3", "group": "OH", "length_ang": 1.808, "bond_order": 0.5, "charge": -0.92, "hydrogen_bonds_accepted": 1, "angle_from_the_leaving_atom": 91}, {"atoms": "Si2–Si4", "group": "SiH₃", "length_ang": 2.364, "bond_order": 0.9, "charge": 0.28, "angle_from_the_leaving_atom": 118}, {"atoms": "Si2–O6", "group": "O(O)", "length_ang": 1.861, "bond_order": 0.47, "charge": -0.55, "hydrogen_bonds_accepted": 1, "angle_from_the_leaving_atom": 83}]}, {"point": "saddle 2", "what": "Between the two ends of its descents, Si5–O6 forms, Si2–Si5 breaks, O6–O7 breaks and H13 moves from O3 to O7.", "unstable_mode_per_cm": "350i", "that_mode_mostly_changes": ["O6–O7", "Si5–O6"], "free_energy_at_25_C_kJ_per_mol": {"ωB97M-V": 30.4, "PBE0-D3(BJ)": 26.1, "r²SCAN-D4": 0.0, "LC-ωPBE-D3(BJ)": 56.2, "CCSD(T)": 27.0, "ωB97M-V in C-PCM": 25.5}, "energy_without_thermal_terms_by_ωB97M-V_kJ_per_mol": -46.6, "centre": "Si2", "centre's_charge": 1.22, "centre's_neighbours": [{"atoms": "Si2–Si5", "group": "SiH₃, which leaves", "length_ang": 2.45, "bond_order": 0.7, "charge": 0.27}, {"atoms": "Si2–N1", "group": "NH₂", "length_ang": 1.761, "bond_order": 0.74, "charge": -1.0, "hydrogen_bonds_accepted": 1, "angle_from_the_leaving_atom": 117}, {"atoms": "Si2–O3", "group": "OH", "length_ang": 1.701, "bond_order": 0.68, "charge": -0.92, "hydrogen_bonds_accepted": 0, "angle_from_the_leaving_atom": 126}, {"atoms": "Si2–Si4", "group": "SiH₃", "length_ang": 2.429, "bond_order": 0.78, "charge": 0.19, "angle_from_the_leaving_atom": 90}, {"atoms": "Si2–O6", "group": "O(O)", "length_ang": 1.764, "bond_order": 0.54, "charge": -0.59, "hydrogen_bonds_accepted": 0, "angle_from_the_leaving_atom": 71}], "other_changing_bonds": [{"atoms": "Si5–O6", "length_ang": 2.515, "bond_order": 0.15}, {"atoms": "O6–O7", "length_ang": 1.602, "bond_order": 0.83}]}, {"point": "the products' complex", "molecules": "Si₃H₈NO₂⁻ + 4 H₂O", "free_energy_at_25_C_kJ_per_mol": {"ωB97M-V": -536.9, "PBE0-D3(BJ)": -515.0, "r²SCAN-D4": -531.6, "LC-ωPBE-D3(BJ)": -524.0, "CCSD(T)": -546.2, "ωB97M-V in C-PCM": -538.8}, "energy_without_thermal_terms_by_ωB97M-V_kJ_per_mol": -609.0, "centre": "Si2", "centre's_charge": 1.47, "centre's_neighbours": [{"atoms": "Si2–Si5", "group": "SiH₃(O), which leaves", "length_ang": 3.168, "bond_order": 0, "charge": 1.03}, {"atoms": "Si2–N1", "group": "NH₂", "length_ang": 1.752, "bond_order": 0.71, "charge": -1.02, "hydrogen_bonds_accepted": 1}, {"atoms": "Si2–O3", "group": "O", "length_ang": 1.596, "bond_order": 0.95, "charge": -1.04, "hydrogen_bonds_accepted": 3}, {"atoms": "Si2–Si4", "group": "SiH₃", "length_ang": 2.353, "bond_order": 0.87, "charge": 0.27}, {"atoms": "Si2–O6", "group": "O(Si)", "length_ang": 1.66, "bond_order": 0.68, "charge": -1.01, "hydrogen_bonds_accepted": 0}], "imaginary_modes_counted_as_real_per_cm": ["15i"]}], "barrier": {"at_25_C_kJ_per_mol": {"ωB97M-V": 34.2, "PBE0-D3(BJ)": 37.6, "r²SCAN-D4": 32.4, "LC-ωPBE-D3(BJ)": 56.2, "CCSD(T)": 39.1, "ωB97M-V in C-PCM": 31.6}, "range_over_the_methods_kJ_per_mol": 24.6, "that_range_as_percent_of_ωB97M-V's_barrier": 72, "by_ωB97M-V_it_runs": "from the separate reactants to saddle 1", "its_parts_by_ωB97M-V_kJ_per_mol": {"energy_in_a_vacuum": -119.4, "the_continuum": 75.3, "zero_point_energy": 16.7, "thermal_enthalpy": -5.4, "minus_T_times_entropy": 67.0}, "the_same_rise_by_the_structures'_B3LYP-D4_kJ_per_mol": 45.9}, "rates": [{"celsius": 25, "barrier_by_ωB97M-V_kJ_per_mol": 34.2, "log10_of_the_rate_per_second_with_1_mol_per_L_of_etchant": {"ωB97M-V": 6.8, "PBE0-D3(BJ)": 6.2, "r²SCAN-D4": 7.1, "LC-ωPBE-D3(BJ)": 2.9, "CCSD(T)": 5.9, "ωB97M-V in C-PCM": 7.3}, "log10_of_the_dilute_rate_constant_from_the_separate_reactants_by_ωB97M-V_L_per_mol_s": 6.8}, {"celsius": 80, "barrier_by_ωB97M-V_kJ_per_mol": 46.1, "log10_of_the_rate_per_second_with_1_mol_per_L_of_etchant": {"ωB97M-V": 6.0, "PBE0-D3(BJ)": 5.5, "r²SCAN-D4": 6.6, "LC-ωPBE-D3(BJ)": 2.8, "CCSD(T)": 5.3, "ωB97M-V in C-PCM": 6.4}}], "ways_into_side_wells": [{"from": "the reactants' complex", "to": "an adduct", "point": "held point 1", "what": "No lower saddle was found for this part, in which Si2–O6 forms. In its place this is the structure relaxed with Si2–O6 held apart, from which DFT falls to the bonded side when it's let go.", "force_left_on_that_bond_eV_per_ang": 0.04, "free_energy_at_25_C_kJ_per_mol": {"ωB97M-V": 70.7, "PBE0-D3(BJ)": 66.8, "r²SCAN-D4": 58.5, "LC-ωPBE-D3(BJ)": 71.9, "CCSD(T)": 72.9, "ωB97M-V in C-PCM": 88.8}, "energy_without_thermal_terms_by_ωB97M-V_kJ_per_mol": -6.9, "centre": "Si2", "centre's_charge": 0.98, "centre's_neighbours": [{"atoms": "Si2–Si5", "group": "SiH₃, which leaves", "length_ang": 2.362, "bond_order": 0.92, "charge": 0.32}, {"atoms": "Si2–N1", "group": "NH₃", "length_ang": 1.908, "bond_order": 0.54, "charge": -0.77, "hydrogen_bonds_accepted": 0, "angle_from_the_leaving_atom": 102}, {"atoms": "Si2–O3", "group": "O", "length_ang": 1.591, "bond_order": 0.99, "charge": -1.02, "hydrogen_bonds_accepted": 3, "angle_from_the_leaving_atom": 117}, {"atoms": "Si2–Si4", "group": "SiH₃", "length_ang": 2.363, "bond_order": 0.92, "charge": 0.34, "angle_from_the_leaving_atom": 112}, {"atoms": "Si2–O6", "group": "O(O)", "length_ang": 3.369, "bond_order": 0.03, "charge": -0.68, "hydrogen_bonds_accepted": 1, "angle_from_the_leaving_atom": 90}], "other_imaginary_modes_counted_as_real_per_cm": ["14i"]}, {"from": "the reactants' complex", "to": "an intermediate with the bond whole", "point": "saddle 3", "what": "Between the two ends of its descents, Si5–O6 forms, H12 moves from O8 to N1 and H25 moves from O6 to O8.", "unstable_mode_per_cm": "56i", "that_mode_mostly_changes": ["Si5–O6", "O6–H25"], "free_energy_at_25_C_kJ_per_mol": {"ωB97M-V": 60.5, "PBE0-D3(BJ)": 54.0, "r²SCAN-D4": 44.2, "LC-ωPBE-D3(BJ)": 62.1, "CCSD(T)": 64.0, "ωB97M-V in C-PCM": 64.7}, "energy_without_thermal_terms_by_ωB97M-V_kJ_per_mol": -18.5, "centre": "Si2", "centre's_charge": 0.98, "centre's_neighbours": [{"atoms": "Si2–Si5", "group": "SiH₃, which leaves", "length_ang": 2.357, "bond_order": 0.92, "charge": 0.36}, {"atoms": "Si2–N1", "group": "NH₃", "length_ang": 1.882, "bond_order": 0.57, "charge": -0.78, "hydrogen_bonds_accepted": 0, "angle_from_the_leaving_atom": 103}, {"atoms": "Si2–O3", "group": "O", "length_ang": 1.596, "bond_order": 0.99, "charge": -1.02, "hydrogen_bonds_accepted": 3, "angle_from_the_leaving_atom": 117}, {"atoms": "Si2–Si4", "group": "SiH₃", "length_ang": 2.364, "bond_order": 0.92, "charge": 0.32, "angle_from_the_leaving_atom": 111}], "other_changing_bonds": [{"atoms": "Si5–O6", "length_ang": 2.737, "bond_order": 0.07}, {"atoms": "O6–H25", "length_ang": 1.358, "bond_order": 0.31}, {"atoms": "O8–H25", "length_ang": 1.102, "bond_order": 0.55}]}, {"from": "an intermediate with the bond whole", "to": "an adduct", "point": "saddle 4", "what": "Between the two ends of its descents, Si2–O6 forms and Si5–O6 breaks.", "unstable_mode_per_cm": "101i", "that_mode_mostly_changes": ["Si5–O6", "Si2–O6"], "free_energy_at_25_C_kJ_per_mol": {"ωB97M-V": 63.3, "PBE0-D3(BJ)": 60.9, "r²SCAN-D4": 53.2, "LC-ωPBE-D3(BJ)": 68.4, "CCSD(T)": 69.6, "ωB97M-V in C-PCM": 67.9}, "energy_without_thermal_terms_by_ωB97M-V_kJ_per_mol": -19.1, "centre": "Si2", "centre's_charge": 0.94, "centre's_neighbours": [{"atoms": "Si2–Si5", "group": "SiH₃(O), which leaves", "length_ang": 2.318, "bond_order": 0.93, "charge": 0.42}, {"atoms": "Si2–N1", "group": "NH₃", "length_ang": 1.913, "bond_order": 0.51, "charge": -0.78, "hydrogen_bonds_accepted": 0, "angle_from_the_leaving_atom": 108}, {"atoms": "Si2–O3", "group": "O", "length_ang": 1.611, "bond_order": 0.94, "charge": -1.02, "hydrogen_bonds_accepted": 3, "angle_from_the_leaving_atom": 115}, {"atoms": "Si2–Si4", "group": "SiH₃", "length_ang": 2.358, "bond_order": 0.93, "charge": 0.32, "angle_from_the_leaving_atom": 114}, {"atoms": "Si2–O6", "group": "O(O)(Si)", "length_ang": 2.591, "bond_order": 0.13, "charge": -0.66, "hydrogen_bonds_accepted": 0, "angle_from_the_leaving_atom": 53}], "other_changing_bonds": [{"atoms": "Si5–O6", "length_ang": 2.219, "bond_order": 0.2}]}, {"from": "the reactants' complex", "to": "an adduct", "point": "saddle 5", "what": "Between the two ends of its descents, Si2–O9 forms and H23 moves from O9 to O7.", "unstable_mode_per_cm": "667i", "that_mode_mostly_changes": ["O9–H23", "O7–H23"], "free_energy_at_25_C_kJ_per_mol": {"ωB97M-V": 48.1, "PBE0-D3(BJ)": 48.0, "r²SCAN-D4": 40.3, "LC-ωPBE-D3(BJ)": 51.2, "CCSD(T)": 55.1, "ωB97M-V in C-PCM": 48.2}, "energy_without_thermal_terms_by_ωB97M-V_kJ_per_mol": -20.5, "centre": "Si2", "centre's_charge": 1.03, "centre's_neighbours": [{"atoms": "Si2–Si5", "group": "SiH₃, which leaves", "length_ang": 2.354, "bond_order": 0.91, "charge": 0.31}, {"atoms": "Si2–N1", "group": "NH₂", "length_ang": 1.768, "bond_order": 0.75, "charge": -0.98, "hydrogen_bonds_accepted": 1, "angle_from_the_leaving_atom": 119}, {"atoms": "Si2–O3", "group": "OH", "length_ang": 1.752, "bond_order": 0.6, "charge": -0.95, "hydrogen_bonds_accepted": 0, "angle_from_the_leaving_atom": 100}, {"atoms": "Si2–Si4", "group": "SiH₃", "length_ang": 2.358, "bond_order": 0.92, "charge": 0.32, "angle_from_the_leaving_atom": 119}, {"atoms": "Si2–O9", "group": "OH₂", "length_ang": 2.1, "bond_order": 0.3, "charge": -0.83, "hydrogen_bonds_accepted": 0, "angle_from_the_leaving_atom": 83}], "other_changing_bonds": [{"atoms": "O7–H23", "length_ang": 1.216, "bond_order": 0.43}, {"atoms": "O9–H23", "length_ang": 1.208, "bond_order": 0.43}]}, {"from": "an adduct", "to": "an intermediate with the bond broken and a new group on the centre", "point": "saddle 6", "what": "Between the two ends of its descents, Si2–Si5 breaks.", "unstable_mode_per_cm": "89i", "that_mode_mostly_changes": ["Si2–Si5"], "free_energy_at_25_C_kJ_per_mol": {"ωB97M-V": 32.0, "PBE0-D3(BJ)": 35.4, "r²SCAN-D4": 36.3, "LC-ωPBE-D3(BJ)": 49.4, "CCSD(T)": 40.9, "ωB97M-V in C-PCM": 25.3}, "energy_without_thermal_terms_by_ωB97M-V_kJ_per_mol": -43.2, "centre": "Si2", "centre's_charge": 1.35, "centre's_neighbours": [{"atoms": "Si2–Si5", "group": "SiH₃, which leaves", "length_ang": 3.064, "bond_order": 0.32, "charge": -0.18}, {"atoms": "Si2–N1", "group": "NH₂", "length_ang": 1.737, "bond_order": 0.79, "charge": -1.0, "hydrogen_bonds_accepted": 1, "angle_from_the_leaving_atom": 83}, {"atoms": "Si2–O3", "group": "OH", "length_ang": 1.691, "bond_order": 0.68, "charge": -0.87, "hydrogen_bonds_accepted": 1, "angle_from_the_leaving_atom": 83}, {"atoms": "Si2–Si4", "group": "SiH₃", "length_ang": 2.324, "bond_order": 0.93, "charge": 0.31, "angle_from_the_leaving_atom": 77}, {"atoms": "Si2–O9", "group": "OH", "length_ang": 1.718, "bond_order": 0.61, "charge": -0.88, "hydrogen_bonds_accepted": 1, "angle_from_the_leaving_atom": 178}], "other_imaginary_modes_counted_as_real_per_cm": ["33i"]}, {"from": "an intermediate with the bond broken and a new group on the centre", "to": "an adduct", "point": "saddle 7", "what": "Between the two ends of its descents, Si2–Si5 forms and H20 moves from O6 to N1.", "unstable_mode_per_cm": "88i", "that_mode_mostly_changes": ["Si2–Si5"], "free_energy_at_25_C_kJ_per_mol": {"ωB97M-V": 56.9, "PBE0-D3(BJ)": 54.2, "r²SCAN-D4": 49.3, "LC-ωPBE-D3(BJ)": 73.1, "CCSD(T)": 68.1, "ωB97M-V in C-PCM": 55.5}, "energy_without_thermal_terms_by_ωB97M-V_kJ_per_mol": -22.8, "centre": "Si2", "centre's_charge": 1.39, "centre's_neighbours": [{"atoms": "Si2–Si5", "group": "SiH₃, which leaves", "length_ang": 3.299, "bond_order": 0.2, "charge": -0.23}, {"atoms": "Si2–N1", "group": "NH₃", "length_ang": 1.861, "bond_order": 0.56, "charge": -0.81, "hydrogen_bonds_accepted": 0, "angle_from_the_leaving_atom": 170}, {"atoms": "Si2–O3", "group": "OH", "length_ang": 1.635, "bond_order": 0.79, "charge": -0.9, "hydrogen_bonds_accepted": 1, "angle_from_the_leaving_atom": 88}, {"atoms": "Si2–Si4", "group": "SiH₃", "length_ang": 2.323, "bond_order": 0.95, "charge": 0.35, "angle_from_the_leaving_atom": 73}, {"atoms": "Si2–O9", "group": "OH", "length_ang": 1.661, "bond_order": 0.73, "charge": -0.88, "hydrogen_bonds_accepted": 1, "angle_from_the_leaving_atom": 78}], "other_changing_bonds": [{"atoms": "N1–H20", "length_ang": 1.096, "bond_order": 0.68}, {"atoms": "O6–H20", "length_ang": 1.561, "bond_order": 0.19}]}, {"from": "an adduct", "to": "an adduct", "point": "saddle 8", "what": "Between the two ends of its descents, Si2–O6 forms.", "unstable_mode_per_cm": "129i", "that_mode_mostly_changes": ["Si2–O6"], "free_energy_at_25_C_kJ_per_mol": {"ωB97M-V": 48.2, "PBE0-D3(BJ)": 55.8, "r²SCAN-D4": 42.6, "LC-ωPBE-D3(BJ)": 58.9, "CCSD(T)": 59.6, "ωB97M-V in C-PCM": 46.5}, "energy_without_thermal_terms_by_ωB97M-V_kJ_per_mol": -41.2, "centre": "Si2", "centre's_charge": 1.08, "centre's_neighbours": [{"atoms": "Si2–Si5", "group": "SiH₃, which leaves", "length_ang": 2.367, "bond_order": 0.88, "charge": 0.29}, {"atoms": "Si2–N1", "group": "NH₃", "length_ang": 2.084, "bond_order": 0.39, "charge": -0.76, "hydrogen_bonds_accepted": 0, "angle_from_the_leaving_atom": 88}, {"atoms": "Si2–O3", "group": "OH", "length_ang": 1.749, "bond_order": 0.61, "charge": -0.96, "hydrogen_bonds_accepted": 0, "angle_from_the_leaving_atom": 94}, {"atoms": "Si2–Si4", "group": "SiH₃", "length_ang": 2.373, "bond_order": 0.88, "charge": 0.27, "angle_from_the_leaving_atom": 106}, {"atoms": "Si2–O6", "group": "O(O)", "length_ang": 2.563, "bond_order": 0.13, "charge": -0.61, "hydrogen_bonds_accepted": 1, "angle_from_the_leaving_atom": 71}, {"atoms": "Si2–O9", "group": "OH", "length_ang": 1.739, "bond_order": 0.61, "charge": -0.89, "hydrogen_bonds_accepted": 1, "angle_from_the_leaving_atom": 147}]}, {"from": "an adduct", "to": "an intermediate with the bond broken and a new group on the centre", "point": "saddle 9", "what": "Between the two ends of its descents, Si2–Si5 breaks.", "unstable_mode_per_cm": "121i", "that_mode_mostly_changes": ["Si2–Si5"], "free_energy_at_25_C_kJ_per_mol": {"ωB97M-V": 21.4, "PBE0-D3(BJ)": 29.4, "r²SCAN-D4": 19.2, "LC-ωPBE-D3(BJ)": 43.2, "CCSD(T)": 32.6, "ωB97M-V in C-PCM": 18.0}, "energy_without_thermal_terms_by_ωB97M-V_kJ_per_mol": -64.1, "centre": "Si2", "centre's_charge": 1.36, "centre's_neighbours": [{"atoms": "Si2–Si5", "group": "SiH₃, which leaves", "length_ang": 3.095, "bond_order": 0.3, "charge": -0.21}, {"atoms": "Si2–N1", "group": "NH₃", "length_ang": 1.999, "bond_order": 0.42, "charge": -0.75, "hydrogen_bonds_accepted": 0, "angle_from_the_leaving_atom": 86}, {"atoms": "Si2–O3", "group": "OH", "length_ang": 1.718, "bond_order": 0.61, "charge": -0.9, "hydrogen_bonds_accepted": 1, "angle_from_the_leaving_atom": 172}, {"atoms": "Si2–Si4", "group": "SiH₃", "length_ang": 2.364, "bond_order": 0.86, "charge": 0.29, "angle_from_the_leaving_atom": 76}, {"atoms": "Si2–O6", "group": "O(O)", "length_ang": 1.779, "bond_order": 0.57, "charge": -0.57, "hydrogen_bonds_accepted": 0, "angle_from_the_leaving_atom": 90}, {"atoms": "Si2–O9", "group": "OH", "length_ang": 1.736, "bond_order": 0.58, "charge": -0.86, "hydrogen_bonds_accepted": 2, "angle_from_the_leaving_atom": 80}]}, {"from": "intermediate 1", "to": "an adduct", "point": "saddle 10", "what": "Between the two ends of its descents, H26 moves from O10 to N1.", "unstable_mode_per_cm": "511i", "that_mode_mostly_changes": ["O10–H26", "N1–H26"], "free_energy_at_25_C_kJ_per_mol": {"ωB97M-V": 40.6, "PBE0-D3(BJ)": 38.4, "r²SCAN-D4": 24.5, "LC-ωPBE-D3(BJ)": 46.5, "CCSD(T)": 46.1, "ωB97M-V in C-PCM": 38.7}, "energy_without_thermal_terms_by_ωB97M-V_kJ_per_mol": -41.8, "centre": "Si2", "centre's_charge": 1.03, "centre's_neighbours": [{"atoms": "Si2–Si5", "group": "SiH₃, which leaves", "length_ang": 2.377, "bond_order": 0.89, "charge": 0.3}, {"atoms": "Si2–N1", "group": "NH₃", "length_ang": 1.837, "bond_order": 0.64, "charge": -0.82, "hydrogen_bonds_accepted": 0, "angle_from_the_leaving_atom": 123}, {"atoms": "Si2–O3", "group": "OH", "length_ang": 1.791, "bond_order": 0.52, "charge": -0.92, "hydrogen_bonds_accepted": 1, "angle_from_the_leaving_atom": 91}, {"atoms": "Si2–Si4", "group": "SiH₃", "length_ang": 2.355, "bond_order": 0.92, "charge": 0.32, "angle_from_the_leaving_atom": 122}, {"atoms": "Si2–O6", "group": "O(O)", "length_ang": 1.841, "bond_order": 0.49, "charge": -0.55, "hydrogen_bonds_accepted": 1, "angle_from_the_leaving_atom": 83}], "other_changing_bonds": [{"atoms": "N1–H26", "length_ang": 1.19, "bond_order": 0.55}, {"atoms": "O10–H26", "length_ang": 1.351, "bond_order": 0.32}]}], "net_reaction": {"about": "That bond's reaction with the neutral reagent, between separate molecules in the continuum with no explicit water, each at 1 mol/L but for water, which is pure. The path's own products may differ from these, as by taking up water. Against eight measured equilibria, ωB97M-V's net reactions are 28 kJ/mol (109%) too favourable for the four in which HF replaces a borate's OH, and 6 (47%) off on average for the rest.", "smiles": "N[Si](O)([SiH3])[SiH3] + OO >> N[Si](O)([SiH3])O[SiH3] + O", "free_energy_at_25_C_kJ_per_mol": {"ωB97M-V": -539.5, "PBE0-D3(BJ)": -513.1, "r²SCAN-D4": -529.6, "LC-ωPBE-D3(BJ)": -527.5, "CCSD(T)": -549.2, "ωB97M-V in C-PCM": -541.9}, "energy_without_thermal_terms_by_ωB97M-V_kJ_per_mol": -556.1}, "other_saddles_or_held_points": {"about": "These are the structures' own B3LYP-D4 energies, with no thermal terms, above the reactants' complex. None is on the paths above.", "list": [{"between": ["an adduct", "a side reaction's product"], "is_a_saddle": true, "energy_kJ_per_mol": 12.3, "changing_bonds_ang": ["N–Si 2.71", "O–H 1.15", "O–H 1.29"]}, {"between": ["the products' complex", "an adduct"], "is_a_saddle": true, "energy_kJ_per_mol": 28.6, "changing_bonds_ang": ["Si–Si 2.49", "Si–O 2.56", "O–O 1.62"]}, {"between": ["the products' complex", "a side reaction's product"], "is_a_saddle": true, "energy_kJ_per_mol": 38.6, "changing_bonds_ang": ["N–Si 2.08", "Si–Si 2.48", "Si–O 2.29", "O–O 1.68"]}]}, "starts_in_the_search": 8226, "series": ["Si(SiH₃)(OH)R–SiH₃, in which what changes is the group R on the centre", "Si(SiH₃)(NH₂)(OH)–SiH₃ with each etchant"], "structures_ang": {"the separate cluster": ["N -0.130 -1.773 -0.620", "Si -0.408 -0.164 -0.096", "O -2.001 0.362 -0.163", "Si 0.940 1.216 -1.443", "Si 0.108 -0.034 2.190", "H -0.470 -2.575 -0.091", "H -0.030 -2.004 -1.608", "H -2.424 0.416 -1.035", "H 0.688 2.652 -1.148", "H 2.383 0.941 -1.206", "H 0.658 0.987 -2.888", "H 1.565 -0.252 2.401", "H -0.247 1.299 2.747", "H -0.632 -1.072 2.960"], "the reactants' complex": ["N 1.635 0.298 0.801", "Si 0.225 -0.726 0.478", "O -0.578 -0.197 -0.814", "Si 0.924 -2.963 0.147", "Si -1.067 -0.631 2.457", "O -0.124 3.191 1.035", "O 1.074 2.914 0.278", "O 0.718 1.645 -2.339", "O -1.094 -1.831 -2.831", "O -2.029 1.944 -0.381", "H -0.847 2.777 0.479", "H 2.416 0.162 0.153", "H 1.289 1.952 0.530", "H -0.221 -3.898 -0.043", "H 1.800 -3.091 -1.054", "H 1.707 -3.470 1.312", "H -0.324 -1.163 3.636", "H -1.502 0.754 2.796", "H -2.299 -1.458 2.309", "H -1.516 1.098 -0.586", "H 0.262 0.913 -1.847", "H 0.861 2.302 -1.633", "H 2.014 0.224 1.748", "H -0.890 -1.215 -2.068", "H -2.173 2.367 -1.241", "H -0.261 -1.897 -3.320"], "saddle 1": ["N 0.361 1.368 0.504", "Si 0.865 -0.305 0.411", "O -0.011 -1.426 1.295", "Si 2.793 -0.258 1.810", "Si 1.649 -1.053 -1.670", "O -1.052 -0.371 -0.925", "O -1.659 -1.694 -0.853", "O -3.094 0.935 0.292", "O -1.509 1.671 2.577", "O -1.543 0.563 -3.356", "H 1.097 2.048 0.699", "H -0.231 1.724 -0.247", "H -0.774 -1.770 0.785", "H 3.426 -1.609 1.905", "H 3.858 0.653 1.288", "H 2.539 0.178 3.219", "H 1.582 0.041 -2.679", "H 0.849 -2.199 -2.197", "H 3.069 -1.520 -1.654", "H -1.151 -2.211 -1.505", "H -1.363 0.208 -2.436", "H -2.700 1.210 1.145", "H -0.782 1.545 1.904", "H -1.421 0.916 3.178", "H -2.341 0.477 -0.170", "H -2.457 0.880 -3.321"], "intermediate 1": ["N 0.209 0.693 -1.288", "Si -0.776 -0.138 -0.076", "O -1.318 1.476 0.530", "Si -2.962 -0.818 -0.665", "Si 0.029 -0.710 2.095", "O -0.009 -1.771 -0.531", "O -0.180 -2.127 -1.948", "O 0.824 3.097 1.215", "O 2.751 -1.601 -0.223", "O 2.632 1.281 -0.161", "H -0.158 1.593 -1.596", "H 0.446 0.137 -2.108", "H -1.941 1.433 1.270", "H -3.125 -2.259 -1.020", "H -3.921 -0.562 0.454", "H -3.494 -0.039 -1.825", "H 1.215 0.114 2.469", "H 0.406 -2.129 2.355", "H -1.024 -0.375 3.102", "H -0.782 -2.889 -1.888", "H 0.031 2.550 0.992", "H 1.564 2.584 0.833", "H 2.867 -0.630 -0.175", "H 1.780 -1.710 -0.356", "H 3.184 1.713 -0.830", "H 1.753 1.088 -0.625"], "saddle 2": ["N -0.312 1.455 -0.014", "Si 0.337 0.331 1.176", "O -0.028 0.662 2.803", "Si 2.519 1.375 1.404", "Si 1.389 -1.711 0.322", "O -0.901 -0.911 0.984", "O -2.365 -0.504 1.493", "O -1.291 -1.231 -2.742", "O 0.682 0.649 -2.465", "O -3.317 -0.149 -1.113", "H -1.306 1.356 -0.228", "H -0.098 2.444 0.111", "H -0.898 0.311 3.060", "H 2.538 2.725 2.060", "H 3.457 0.541 2.222", "H 3.227 1.571 0.100", "H 0.713 -2.571 -0.695", "H 2.707 -1.352 -0.293", "H 1.732 -2.610 1.466", "H -2.633 -1.359 1.870", "H -0.932 -2.023 -2.312", "H -0.556 -0.569 -2.689", "H 0.363 1.011 -1.584", "H 0.595 1.383 -3.091", "H -3.022 -0.286 -0.185", "H -2.602 -0.540 -1.662"], "the products' complex": ["N -0.169 -1.645 0.338", "Si 0.309 -0.003 0.718", "O 0.835 0.727 -0.600", "Si 1.891 0.097 2.456", "Si -2.697 0.789 1.331", "O -1.062 0.674 1.365", "O -1.167 1.038 -2.418", "O 1.907 -0.848 -2.484", "O 2.942 2.325 -0.455", "O -2.077 -1.563 -1.728", "H -0.577 -2.180 1.107", "H -1.431 -1.618 -0.968", "H -0.414 1.003 -1.771", "H 3.210 -0.453 2.028", "H 1.462 -0.694 3.647", "H 2.134 1.490 2.929", "H -3.145 1.417 2.598", "H -3.317 -0.554 1.211", "H -3.143 1.627 0.191", "H -1.603 0.171 -2.281", "H 1.500 -0.267 -1.782", "H 1.153 -1.162 -3.004", "H 0.557 -2.220 -0.093", "H 3.707 1.736 -0.517", "H -2.952 -1.602 -1.314", "H 2.147 1.715 -0.504"], "held point 1": ["N 1.502 -1.248 1.772", "Si 0.324 -0.108 0.796", "O 0.954 -0.039 -0.663", "Si 0.370 1.881 2.071", "Si -1.737 -1.242 1.010", "O -1.168 2.319 -1.001", "O 0.098 2.278 -1.753", "O -0.606 -1.174 -2.600", "O 3.393 -0.980 -1.201", "O -2.578 0.776 -2.406", "H 1.231 -1.386 2.755", "H 1.563 -2.184 1.348", "H 0.504 1.439 -1.410", "H -1.009 2.348 2.367", "H 1.112 2.953 1.359", "H 1.051 1.639 3.377", "H -2.822 -0.473 0.349", "H -2.078 -1.384 2.453", "H -1.677 -2.602 0.410", "H -3.263 0.419 -1.822", "H 0.012 -0.815 -1.916", "H -1.350 -0.526 -2.588", "H 2.462 -0.877 1.781", "H 3.250 -1.809 -1.679", "H -2.015 1.431 -1.797", "H 2.476 -0.634 -1.014"], "saddle 3": ["N 0.830 1.175 -1.007", "Si 0.482 0.196 0.562", "O -0.053 -1.236 0.105", "Si 2.586 0.108 1.636", "Si -1.022 1.577 1.740", "O -2.598 0.529 -0.237", "O -2.707 -0.931 -0.147", "O -1.523 0.889 -2.416", "O -0.258 -1.615 -2.606", "O 1.236 -3.428 0.881", "H 1.105 2.149 -0.829", "H -0.031 1.194 -1.623", "H 0.740 -2.605 0.605", "H 2.443 -0.565 2.955", "H 3.126 1.475 1.879", "H 3.590 -0.648 0.836", "H -2.062 0.813 2.472", "H -1.584 2.707 0.957", "H -0.209 2.239 2.819", "H -1.751 -1.185 -0.033", "H -1.984 1.572 -2.922", "H 1.581 0.756 -1.569", "H -0.129 -1.577 -1.626", "H -0.745 -0.781 -2.776", "H -2.065 0.748 -1.466", "H 1.001 -3.556 1.811"], "saddle 4": ["N 1.798 0.400 0.605", "Si 0.119 0.544 -0.298", "O -0.213 -0.984 -0.684", "Si 0.675 1.885 -2.157", "Si -1.382 1.542 1.159", "O -2.391 1.009 -0.744", "O -2.834 -0.386 -0.838", "O 1.127 -1.179 2.917", "O 0.635 -1.872 -3.025", "O -0.531 -2.640 1.322", "H 2.192 1.310 0.875", "H 2.513 -0.080 0.046", "H -0.439 -2.023 0.527", "H 2.077 1.670 -2.622", "H 0.541 3.333 -1.833", "H -0.226 1.593 -3.304", "H -2.383 0.638 1.796", "H -1.882 2.882 0.736", "H -0.599 1.964 2.408", "H -1.956 -0.850 -0.857", "H 0.595 -0.621 3.504", "H 1.671 -0.149 1.485", "H 0.325 -1.544 -2.129", "H 1.564 -2.108 -2.892", "H 0.470 -1.744 2.434", "H -1.466 -2.590 1.571"], "saddle 5": ["N -0.937 -0.764 -1.254", "Si -1.001 0.855 -0.546", "O -2.709 1.139 -0.815", "Si -1.337 1.075 1.777", "Si -0.075 2.649 -1.756", "O -0.122 -2.234 0.920", "O 1.261 -1.815 0.722", "O 2.029 -3.129 -1.505", "O 1.017 0.430 -0.152", "O 2.028 -1.267 3.261", "H -1.762 -1.027 -1.793", "H -0.101 -0.996 -1.791", "H -2.986 1.199 -1.742", "H -0.120 0.900 2.619", "H -2.349 0.094 2.268", "H -1.881 2.427 2.104", "H 0.775 3.516 -0.888", "H -1.087 3.550 -2.386", "H 0.806 2.166 -2.860", "H -0.574 -1.818 0.122", "H 1.751 -2.645 -0.681", "H 1.522 -2.709 -2.215", "H 1.171 -0.673 0.315", "H 1.433 1.058 0.456", "H 1.488 -0.496 3.490", "H 1.758 -1.484 2.330"], "saddle 6": ["N 1.022 0.621 -0.252", "Si -0.361 -0.167 0.443", "O -1.626 -0.633 -0.578", "Si -0.071 -1.461 2.351", "Si 0.985 -2.690 -0.654", "O -0.503 3.146 -1.591", "O -1.306 3.518 -0.450", "O -2.136 1.232 -2.559", "O -1.087 1.283 1.013", "O 2.896 1.108 1.813", "H 1.568 0.101 -0.934", "H 2.238 0.919 1.091", "H -1.475 -1.499 -0.990", "H 1.370 -1.768 2.553", "H -0.545 -0.823 3.627", "H -0.814 -2.744 2.226", "H 2.283 -2.358 -1.379", "H 0.273 -3.412 -1.794", "H 1.455 -3.910 0.120", "H -1.217 2.719 0.144", "H -1.990 0.520 -1.890", "H 0.837 1.563 -0.607", "H -1.904 1.172 1.521", "H -1.864 0.843 -3.404", "H 3.053 0.247 2.227", "H -1.081 2.473 -2.048"], "saddle 7": ["N -1.537 -1.720 -0.198", "Si -0.470 -0.211 -0.415", "O -0.273 0.259 1.139", "Si -1.697 1.282 -1.704", "Si 1.607 2.195 -1.301", "O 0.022 -3.412 1.115", "O 1.168 -3.585 0.215", "O 0.701 -1.557 2.735", "O 0.781 -1.079 -1.076", "O -0.211 2.906 1.961", "H -2.393 -1.526 0.333", "H -1.832 -2.136 -1.088", "H 0.134 -0.396 1.799", "H -1.552 2.668 -1.200", "H -3.155 0.946 -1.687", "H -1.235 1.194 -3.111", "H 3.130 2.155 -1.214", "H 1.391 3.330 -0.302", "H 1.499 3.033 -2.568", "H -0.970 -2.484 0.346", "H 0.482 -2.363 2.123", "H 1.667 -1.519 2.790", "H 1.186 -2.741 -0.286", "H 1.489 -0.473 -1.371", "H 0.337 3.278 1.250", "H -0.266 1.955 1.717"], "saddle 8": ["N 1.674 0.566 -0.536", "Si 0.308 -0.744 0.336", "O -0.958 -1.805 0.911", "Si 2.056 -2.106 1.185", "Si -0.087 0.899 1.994", "O -1.451 0.917 -0.509", "O -1.412 0.852 -1.977", "O 0.379 2.861 -2.257", "O 0.117 -1.219 -1.326", "O -3.425 -0.559 0.160", "H 2.330 0.961 0.143", "H 2.236 0.102 -1.256", "H -1.865 -1.482 0.730", "H 1.854 -2.470 2.621", "H 2.190 -3.410 0.462", "H 3.413 -1.478 1.124", "H -1.536 1.094 2.297", "H 0.521 0.508 3.310", "H 0.473 2.258 1.714", "H -0.847 0.048 -2.082", "H -0.334 2.171 -2.223", "H 1.210 1.361 -0.997", "H -0.481 -1.980 -1.375", "H 0.078 3.556 -1.653", "H -2.674 0.074 -0.156", "H -3.767 -0.975 -0.644"], "saddle 9": ["N 1.156 1.115 0.041", "Si -0.597 0.164 0.168", "O -1.073 1.077 -1.207", "Si -1.247 1.446 2.045", "Si 0.657 -1.340 2.564", "O -2.144 -0.672 0.441", "O -2.479 -1.746 -0.512", "O 1.719 -1.033 -2.866", "O 0.102 -1.186 -0.670", "O 0.590 1.501 -3.369", "H 1.764 0.880 0.831", "H 1.660 0.856 -0.813", "H -2.014 0.991 -1.413", "H -1.780 0.646 3.182", "H -2.305 2.468 1.740", "H -0.091 2.225 2.581", "H -0.425 -2.137 3.273", "H 1.771 -2.383 2.622", "H 1.113 -0.486 3.737", "H -1.579 -1.984 -0.833", "H 1.443 -1.722 -3.489", "H 1.053 2.134 0.025", "H 0.578 -1.741 -0.029", "H 1.116 -1.133 -2.088", "H 1.064 0.642 -3.332", "H -0.053 1.420 -2.628"], "saddle 10": ["N 0.241 0.691 -1.233", "Si -0.791 -0.175 0.016", "O -1.287 1.448 0.589", "Si -2.941 -0.779 -0.734", "Si 0.016 -0.757 2.175", "O 0.005 -1.763 -0.468", "O -0.135 -2.072 -1.899", "O 0.999 3.018 1.168", "O 2.812 -1.442 -0.154", "O 2.512 1.250 -0.244", "H -0.182 1.571 -1.540", "H 0.397 0.118 -2.065", "H -1.907 1.435 1.333", "H -3.116 -2.221 -1.068", "H -3.958 -0.452 0.308", "H -3.329 0.000 -1.947", "H 1.199 0.075 2.532", "H 0.393 -2.178 2.411", "H -1.041 -0.423 3.176", "H -0.717 -2.851 -1.880", "H 0.144 2.554 1.034", "H 1.643 2.434 0.683", "H 2.805 -0.446 -0.178", "H 1.868 -1.673 -0.282", "H 3.053 1.671 -0.928", "H 1.316 0.966 -0.804"]}, "run_times": ["search by a learned potential (OrbMol-v2) plus a model of solvation (26 atoms): 713 s on 32 vCPUs (AMD EPYC).", "convergence of saddles, with the descents to their ends, by B3LYP-D4 in C-PCM water, in PySCF, 16 runs (26 atoms): 304 to 1,047 s each on 8 vCPUs (AMD EPYC, Intel Xeon).", "relaxation of the lowest candidates by B3LYP-D4 in C-PCM water, in PySCF, 4 runs (26 atoms): 265 to 563 s each on 8 vCPUs (AMD EPYC, Intel Xeon).", "vibrations by B3LYP-D4 in C-PCM water, in PySCF, 17 runs (14 to 26 atoms): 95 to 1,667 s each on 16 vCPUs (AMD EPYC, Intel Xeon).", "def2-TZVPD single points in PySCF, in four functionals in SMD water, and in ωB97M-V also in C-PCM and a vacuum, 21 runs (3 to 26 atoms): 18 to 1,169 s each on 4 vCPUs (AMD EPYC, Intel Xeon).", "search by a learned potential (OrbMol-v2) plus a model of solvation, 7 runs (12 to 26 atoms): 52 to 1,234 s each on 16 vCPUs (AMD EPYC, Intel Xeon).", "relaxation of the lowest candidates by B3LYP-D4 in C-PCM water, in PySCF, 7 runs (3 to 15 atoms): 17 to 194 s each on 4 vCPUs (AMD EPYC).", "vibrations by B3LYP-D4 in C-PCM water, in PySCF, 4 runs (3 to 12 atoms): 7 to 170 s each on 4 vCPUs (AMD EPYC).", "search by a learned potential (OrbMol-v2) plus a model of solvation, with no result as it stopped with an error: 42 s on 16 vCPUs (Intel Xeon).", "search by a learned potential (OrbMol-v2) plus a model of solvation, 2 runs (3 to 4 atoms): 10 to 60 s each on 4 vCPUs (AMD EPYC)."]}